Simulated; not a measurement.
{"formula": "YRu2Si2", "space_group": "I4/mmm", "property": "surface energy and work function", "of": {"face": "(0 0 1)", "terminations": ["Si, with 2 Ru at 1.12 Å beneath it as cut", "Y, with Si at 1.27 Å beneath it as cut"]}, "method": {"name": "r²SCAN on a slab", "program": "dft", "known_error": "In our r²SCAN tests, work functions were 0.2 eV too low on average and up to 0.7 (37 faces of 16 crystals), and five elements' mean surface energies within 21% of measurement; compounds' are untested."}, "notes": ["The surface stress is rough: in our test on one face of a metal, it went from 0.8 to 1.9 N/m with the mesh and the thickness.", "The cut breaks 23.0 Y–Ru (3.17 Å), 23.0 Y–Si (3.21 Å) and 5.8 Si–Si (2.54 Å) bonds per nm², for the two new faces together.", "The slab's two sides differ, so its energy and stress are their means, and any pair of numbers is in the order of the terminations.", "The slab is bare and stoichiometric. A learned potential (PET-OMat) chose its cut and starting positions, from which r²SCAN relaxed it, with its middle held. A reconstruction may have been missed, and no other thickness was tried."], "values": {"mean_surface_energy_J_per_m2": 1.69, "work_function_eV": [5.0, 2.61], "mean_tensile_surface_stress_averaged_over_directions_N_per_m": 0.0, "outer_atoms_move_out_from_slab_middle_A": [{"Si": -0.12}, {"Y": -0.33}]}, "structure": {"cell": {"a": 4.166, "c": 9.533}, "sites": [["Y", "2a", 0, 0, 0], ["Ru", "4d", 0, 0.5, 0.25], ["Si", "4e", 0, 0, 0.367]], "relaxed_in": "r²SCAN", "starting_structure": "a calculated one from the Materials Project", "slab": {"atoms": 15, "thickness_A": 14.3, "surface_cell": {"a": 4.17, "b": 4.17, "gamma": 90.0}}}, "ground_state": {"method": "r²SCAN", "program": "dft", "energy_above_hull_meV_per_atom": 0, "magnetic_order": "none"}, "notes_on_the_results": {"notes": ["Another cut of this face gives 1.63 J/m²."]}, "run_times": {"this_property": ["The learned potential PET-OMat, first guess at the structure, which DFT may not use (5 atoms): 10 s on 4 vCPUs (Intel Xeon).", "The learned potential PET-OMat, screening and relaxations of candidate slabs, 3 runs (at most 112 atoms): from 28 s (1 face) to 3.1 min (12 faces) on 16 vCPUs (AMD EPYC), summing to 4.2 min.", "r²SCAN relaxation in a fixed cell, 4 runs (cell with vacuum): from 10 s (15 atoms, 81 k-points, 5 steps) to 49 s (30 atoms, 45 k-points, 5 steps) on 16 vCPUs (AMD EPYC), summing to 1.9 min.", "r²SCAN single point, 4 runs: from 25 s (15 atoms, 169 k-points, cell with vacuum) to 51 s (5 atoms, 2,366 k-points) on 4 vCPUs (AMD EPYC), summing to 2.3 min.", "r²SCAN single point, 4 runs: from 18 s (10 atoms, 1,400 k-points) to 43 s (30 atoms, 91 k-points, cell with vacuum) on 16 vCPUs (AMD EPYC), summing to 2.0 min.", "Together these used 2.3 vCPU-hours.", "These runs were for 4 cuts of its faces together."]}}